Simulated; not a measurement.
{"reaction": "[Ce(H₂O)₈]³⁺ + NO₂⁻ ⇌ [Ce(NO₂)(H₂O)₇]²⁺ + H₂O", "what": "Binding of NO₂⁻, to give Ce(III) with 1 × nitrite, at a net charge of +2", "ligand": {"name": "nitrite", "as_a_neutral_molecule": "HNO₂", "SMILES_without_its_movable_protons,_and_with_its_donors_numbered": "[O-:1][N:3]=[O:2]"}, "about": "An equilibrium in water at 25 °C and infinite dilution, of the sort that decides what wet etches, cleans and polishes dissolve and keep in solution. A complex here has one central atom, and is given in its lowest form found, with whatever number of bound waters that has. Ions and ligands are crossed to fill series, so many of these species would really precipitate, polymerise or react further, or form too slowly to be seen, and none of that is considered.", "series": ["Binding of NO₂⁻, to give M(III) with 1 × nitrite, at a net charge of +2", "Binding of L, with a charge of −1, to give Ce(III) with 1 × L, at a net charge of +2", "Binding of NO₂⁻, to give Ce(III) with n × nitrite, at a net charge of +3 − n"], "method": {"solvent": "There are two models of the water, both inside a continuum. The fuller one gives each solute 12 explicit outer waters, beyond any that are bound to its centre. The other has no outer waters. The continuum has no hydrogen bonds, and hydrates small or highly charged ions too weakly, so without outer waters a reaction that neutralises charge is often too favourable by many powers of ten.", "structures": "The learned potential OrbMol-v2, with a cheap continuum and corrections from DFT, searched the number of bound waters, the donors, the protons' places, the shape and the conformation. The lowest forms were then relaxed in B3LYP-D4 by PySCF, in C-PCM water with SMD's radii, with def2-SVP on H to F, def2-TZVP on heavier atoms (less the main groups' f functions), and diffuse functions on N, chalcogens and halogens. They were ranked by their free energy in ωB97M-V, the main method, less 8 kJ/mol for each bound water, which is our estimate of its gain from outer waters. The lowest was given outer waters, as were any close second and any likely form with one or two more bound waters, which may last only among outer ones. The lowest of those was then taken, by that method and the potential's vibrations, or by DFT's own where those were in doubt. It's used in every method. The model with no outer waters uses the form from which that cluster was begun, which needn't be its own lowest. Except under its clusters, a species is described below as it is with no outer waters.", "outer_waters": "The learned potential searched about 250 arrangements of the outer waters on that form, and B3LYP-D4 relaxed the whole of the likeliest cluster in which the solute keeps its protons and ligands. Its vibrations are from one-sided differences of DFT's forces, less the potential's estimate of their anharmonic error. A solute X has the chemical potential of X(H₂O)₁₂, less that of (H₂O)₁₂ at a twelfth of the liquid's concentration. One minimum so stands for the liquid's many arrangements. Bound waters may come off as it relaxes, which leaves more than 12 outer ones, and those further ones are subtracted at water's own chemical potential. The solute's conformation isn't searched again among the waters, so it may keep an inner hydrogen bond that they would really open. A free ligand, or an ion with only water's ligands, usually has the mean of two or three independent searches. Any CCSD(T) value with outer waters is ωB97M-V's, plus what CCSD(T) changes in the reaction without them, in which each proton is for this counted as H₃O⁺ less H₂O. There is none if a species has another form among the waters.", "free_energies": "All methods share the terms for nuclear motion: a rigid rotor with B3LYP-D4's unscaled harmonic vibrations, from differences of its forces, with Grimme's free-rotor entropy for modes under about 100 cm⁻¹. Small imaginary wavenumbers, which waters' nearly free turns often give, count as real. The terms include the spin's multiplicity and the symmetry number, which for a complex and its clusters is that of its donors on the nearest ideal polyhedron, halved if it's chiral and its ligand isn't. A linear complex has the whole molecule's, if that is larger. Other forms, conformers and orbital degeneracy aren't counted. Solutes are at 1 mol/L, and water is the pure liquid.", "stand_ins": "So it searched again, with a closed-shell element standing in for the centre, for the forms and outer waters of [Ce(H₂O)₈]³⁺, and for the forms and outer waters of [Ce(NO₂)(H₂O)₇]²⁺. DFT relaxed both results with the real element, and the second was taken if it was clearly lower or a new form.", "energies": "Final energies are single points by PySCF, in the def2-TZVPD basis with density fitting, in SMD's continuum of water at 25 °C, with SMD18's radii for Br and I and at least 2 Å for each metal. Elements past Kr have def2's scalar-relativistic core potentials, and there is no other relativity, no spin–orbit coupling and no counterpoise correction. The second continuum is C-PCM, with 1.2 times the van der Waals radii (1.32 Å for H, and at least 2.4 Å for metals) and no surface tensions. The values in a vacuum are on the same structures. There most ions with two or more negative charges don't bind their last electrons, which only the basis holds in. Ce has def2-TZVP, with no diffuse functions. Open shells are unrestricted. Several fillings of the centre's open shell were tried where its levels lie close. ", "water": "With outer waters, a water molecule's chemical potential is the step from (H₂O)₁₂ to (H₂O)₁₃, by the means of about 16 searches of each. Without them, it's that of one molecule in the continuum, at 55.34 mol/L.", "properties": "Charges, spins and Wiberg's bond orders are of ωB97M-V's orbitals in SMD, in intrinsic atomic orbitals that are built on the free atoms' Hartree–Fock orbitals. The frontier levels are that calculation's too, where the lowest empty one is often a diffuse state, and the dipole is about the centre of mass.", "tests": "Of 464 species that were searched again with twice the starts, 13 came out over 14 kJ/mol lower with outer waters, which is 2.5 powers of ten in a constant, and 13 as much higher. The largest fall was 25 kJ/mol. Of 925 searches of outer waters on ions that had several, 1 ended over 25 kJ/mol above their middle one, or the lower of two. Such a stray is left out, but wouldn't be noticed in a complex with a ligand, which nearly always has only one. In 189 reactions with no outer waters, ωB97M-V/def2-QZVPPD was 2.9 kJ/mol from the main method on average (4.2% of their free energies' mean size). In 189 reactions with no outer waters, ωB97M-V by Psi4 was 0.9 kJ/mol from the main method on average (1.3% of their free energies' mean size).", "runs": "The runs below include those on rival forms, whose warnings needn't apply to the forms that are used."}, "results": [{"model": "with 12 outer waters", "equation": "[Ce(H₂O)₈]³⁺ + NO₂⁻ ⇌ [Ce(NO₂)(H₂O)₇]²⁺ + H₂O", "known_error": "Against 553 binding constants that were measured, or follow from measured constants, ωB97M-V's values with 12 outer waters were 2.5 powers of ten off on average (50% of their mean size), with a mean error of +1.8. The other methods' average misses were: PBE0-D3(BJ) 3.3, r²SCAN-D4 2.9, CCSD(T) 2.5 (on 131). Between like-charged cases that differ only in the ion or the ligand, the 2741 changes were off by 67% of their measured mean size, and 92% of the 1754 of a power of ten or more had the right sign. Within one oxidation state, the 2708 changes were off by 67% of their measured mean size, and 92% of the 1736 of a power of ten or more had the right sign. The check of ωB97M-V, whose marks were 2 powers of ten, 50% and 85%, was missed. For the 172 with a ligand that we class, like this one, as binding by two donors, the mean error was +2.3, with a standard deviation of 1.8. For the 51 with this case's charges, the mean error was +0.3, with a standard deviation of 2.1. For the 12 with this ion, the mean error was +1.8, with a standard deviation of 2.0. For the 2 with this ligand, the mean error was +1.4.", "scatter": "Independent searches of one solute's outer waters scatter by about 6 kJ/mol, which here is a standard deviation of about 1.4 in the value.", "log₁₀ K of binding": {"ωB97M-V": 4.4, "PBE0-D3(BJ)": 3.7, "r²SCAN-D4": 4.8}, "agreement": "The 3 methods agree in sign, and span 1.1, or 25% of ωB97M-V's value. They share the structures and the model of the water, whose errors aren't in that spread."}, {"model": "with no outer waters", "equation": "[Ce(H₂O)₈]³⁺ + NO₂⁻ ⇌ [Ce(NO₂)(H₂O)₇]²⁺ + H₂O", "known_error": "Against 553 binding constants that were measured, or follow from measured constants, ωB97M-V's values with no outer waters were 9.3 powers of ten off on average (185% of their mean size), with a mean error of +9.3. The other methods' average misses were: PBE0-D3(BJ) 10.0, r²SCAN-D4 10.1, LC-ωPBE-D3(BJ) 10.4, CCSD(T) 9.1 (on 188). Between like-charged cases that differ only in the ion or the ligand, the 2741 changes were off by 121% of their measured mean size, and 93% of the 1754 of a power of ten or more had the right sign. Within one oxidation state, the 2708 changes were off by 120% of their measured mean size, and 93% of the 1736 of a power of ten or more had the right sign. The check of ωB97M-V, whose marks were 2 powers of ten, 50% and 85%, was missed. For the 172 with a ligand that we class, like this one, as binding by two donors, the mean error was +9.8, with a standard deviation of 4.6. For the 51 with this case's charges, the mean error was +10.5, with a standard deviation of 5.4. For the 12 with this ion, the mean error was +8.8, with a standard deviation of 4.4. For the 2 with this ligand, the mean error was +3.7.", "log₁₀ K of binding": {"ωB97M-V": 6.2, "PBE0-D3(BJ)": 5.1, "r²SCAN-D4": 6.6, "LC-ωPBE-D3(BJ)": 5.1}, "agreement": "The 4 methods agree in sign, and span 1.5, or 24% of ωB97M-V's value. They share the structures and the model of the water, whose errors aren't in that spread.", "in_another_continuum": {"ωB97M-V in C-PCM": 10.8}}], "free_energy's_parts_kJ_per_mol": {"ωB97M-V energy in a vacuum": -1181.5, "ωB97M-V SMD solvation": 1132.9, "B3LYP-D4 nuclear motion, with spin and symmetry": 13.1, "total with no outer waters": -35.5, "ωB97M-V change to the model with outer waters": 10.2, "total with 12 outer waters": -25.3}, "species": [{"species": "[Ce(H₂O)₈]³⁺", "spin": "doublet", "spins_tried": ["doublet"], "ωB97M-V_⟨S²⟩": 0.75, "coordination_number": 8, "shape": "square antiprismatic", "bonds_to_the_centre": [{"donor": "H₂O", "B3LYP-D4_lengths_Å": [2.553, 2.557, 2.558, 2.562, 2.57, 2.571, 2.587, 2.587], "ωB97M-V_bond_orders": [0.32, 0.32, 0.32, 0.32, 0.31, 0.31, 0.3, 0.3]}], "ωB97M-V_charges_e": {"Ce": 1.59, "H₂O, on average": 0.18}, "ωB97M-V_spin_on_the_centre": 1.0, "most_positive_proton": {"on": "O", "ωB97M-V_charge_e": 0.432, "B3LYP-D4_bond_length_Å": 0.971}, "ωB97M-V_levels_eV": {"highest filled": -9.406, "lowest empty": 0.148}, "ωB97M-V_dipole_D": 0.64, "ωB97M-V_SMD_solvation_energy_kJ_per_mol": -1853.2, "B3LYP-D4_zero_point_energy_kJ_per_mol": 493.0, "symmetry_number": 8, "searched": {"relaxations by the learned potential": 528, "constitutions ranked by DFT": 22, "forms that DFT began to relax": 13}, "other_forms": [{"form": "[Ce(H₂O)₉]³⁺", "spin": "doublet", "shape": "tricapped trigonal prismatic", "donors": {"H₂O": 9}, "free_energy_above_it_with_no_outer_waters_kJ_per_mol": {"ωB97M-V": -2.5, "PBE0-D3(BJ)": 3.0, "r²SCAN-D4": -5.6, "LC-ωPBE-D3(BJ)": 4.5}}, {"form": "[Ce(H₂O)₇]³⁺", "spin": "doublet", "shape": "capped octahedral", "donors": {"H₂O": 7}, "free_energy_above_it_with_no_outer_waters_kJ_per_mol": {"ωB97M-V": 10.2, "PBE0-D3(BJ)": 6.1, "r²SCAN-D4": 14.4, "LC-ωPBE-D3(BJ)": 4.2}}], "forms_compared_with_outer_waters": {"about": "Each is from its own search, and as DFT left it. ", "forms": [{"form": "[Ce(H₂O)₈]³⁺", "spin": "doublet", "shape": "square antiprismatic", "donors": {"H₂O": 8}}, {"form": "[Ce(H₂O)₉]³⁺", "spin": "doublet", "shape": "capped square antiprismatic", "donors": {"H₂O": 9}}]}, "its_clusters_with_outer_waters": [{"hydrogen_bonds_given_to_the_outer_waters": 15, "hydrogen_bonds_taken_from_them": 6, "ωB97M-V_charge_on_them_e": 0.63, "B3LYP-D4_bonds_to_the_centre_Å": {"H₂O": [2.527, 2.54, 2.597, 2.598, 2.6, 2.601, 2.615, 2.618]}, "ωB97M-V_chemical_potential_less_that_with_no_outer_waters_kJ_per_mol": -4.1}, {"hydrogen_bonds_given_to_the_outer_waters": 15, "hydrogen_bonds_taken_from_them": 2, "ωB97M-V_charge_on_them_e": 0.85, "B3LYP-D4_bonds_to_the_centre_Å": {"H₂O": [2.527, 2.531, 2.538, 2.554, 2.568, 2.568, 2.625, 2.665]}, "ωB97M-V_chemical_potential_less_that_with_no_outer_waters_kJ_per_mol": -20.2}]}, {"species": "NO₂⁻", "spin": "singlet", "ωB97M-V_most_negative_donor's_charge_e": -0.6, "ωB97M-V_levels_eV": {"highest filled": -8.761, "lowest empty": 1.874}, "ωB97M-V_dipole_D": 0.68, "ωB97M-V_SMD_solvation_energy_kJ_per_mol": -277.5, "B3LYP-D4_zero_point_energy_kJ_per_mol": 20.8, "symmetry_number": 2, "searched": {"relaxations by the learned potential": 132, "constitutions ranked by DFT": 1, "forms that DFT began to relax": 2}, "its_clusters_with_outer_waters": [{"hydrogen_bonds_given_to_the_outer_waters": 0, "hydrogen_bonds_taken_from_them": 5, "ωB97M-V_charge_on_them_e": -0.32, "ωB97M-V_chemical_potential_less_that_with_no_outer_waters_kJ_per_mol": 7.4}, {"hydrogen_bonds_given_to_the_outer_waters": 0, "hydrogen_bonds_taken_from_them": 5, "ωB97M-V_charge_on_them_e": -0.29, "ωB97M-V_chemical_potential_less_that_with_no_outer_waters_kJ_per_mol": 0.9}, {"hydrogen_bonds_given_to_the_outer_waters": 0, "hydrogen_bonds_taken_from_them": 5, "ωB97M-V_charge_on_them_e": -0.32, "ωB97M-V_chemical_potential_less_that_with_no_outer_waters_kJ_per_mol": 3.1}]}, {"species": "[Ce(NO₂)(H₂O)₇]²⁺", "spin": "doublet", "spins_tried": ["doublet"], "ωB97M-V_⟨S²⟩": 0.75, "coordination_number": 9, "shape": "distorted capped square antiprismatic", "bonds_to_the_centre": [{"donor": "O of NO₂", "B3LYP-D4_lengths_Å": [2.648, 2.711], "ωB97M-V_bond_orders": [0.29, 0.26]}, {"donor": "H₂O", "B3LYP-D4_lengths_Å": [2.572, 2.579, 2.586, 2.591, 2.599, 2.601, 2.605], "ωB97M-V_bond_orders": [0.31, 0.3, 0.29, 0.3, 0.29, 0.29, 0.29]}], "ωB97M-V_charges_e": {"Ce": 1.48, "NO₂": -0.64, "H₂O, on average": 0.17}, "ωB97M-V_spin_on_the_centre": 1.01, "most_positive_proton": {"on": "O", "ωB97M-V_charge_e": 0.43, "B3LYP-D4_bond_length_Å": 0.971}, "ωB97M-V_levels_eV": {"highest filled": -9.246, "lowest empty": 0.288}, "ωB97M-V_dipole_D": 11.14, "ωB97M-V_SMD_solvation_energy_kJ_per_mol": -966.9, "B3LYP-D4_zero_point_energy_kJ_per_mol": 457.2, "symmetry_number": 1, "searched": {"relaxations by the learned potential": 816, "constitutions ranked by DFT": 98, "forms that DFT began to relax": 26}, "other_forms": [{"form": "[Ce(NO₂)(H₂O)₈]²⁺", "spin": "doublet", "shape": "capped square antiprismatic", "donors": {"O of NO₂": 1, "H₂O": 8}, "free_energy_above_it_with_no_outer_waters_kJ_per_mol": {"ωB97M-V": 15.7, "PBE0-D3(BJ)": 14.5, "r²SCAN-D4": 10.0, "LC-ωPBE-D3(BJ)": 20.6}}, {"form": "[Ce(NO₂)(H₂O)₈]²⁺", "spin": "doublet", "shape": "tricapped trigonal prismatic", "donors": {"N of NO₂": 1, "H₂O": 8}, "free_energy_above_it_with_no_outer_waters_kJ_per_mol": {"ωB97M-V": 26.7, "PBE0-D3(BJ)": 20.3, "r²SCAN-D4": 17.1, "LC-ωPBE-D3(BJ)": 26.6}}], "B3LYP-D4_harmonic_wavenumbers_cm⁻¹": "22i 23 38 42 57 60 62 68 72 86 88 91 95 100 104 111 114 120 132 134 152 153 178 212 220 230 235 237 247 255 265 271 277 284 295 299 306 340 383 386 391 400 402 415 418 855 1261 1395 1555 1556 1561 1563 1564 1565 1569 3752 3752 3754 3755 3755 3755 3757 3830 3832 3833 3833 3834 3836 3836", "B3LYP-D4_atoms_Å": "Ce 0.000 0.000 0.000; O 2.594 0.252 -0.468; N 2.754 -0.537 -1.435; O 1.698 -1.098 -1.806; O 0.756 -2.370 0.761; O -1.393 -1.639 -1.410; O 0.270 2.492 0.606; O -2.318 1.137 -0.299; O 1.139 0.254 2.314; O -1.656 -0.892 1.775; O 0.033 1.353 -2.226; H 1.324 -2.801 0.103; H 1.280 -2.355 1.578; H -1.935 -2.261 -0.898; H -0.883 -2.190 -2.025; H 0.930 2.663 1.297; H 0.510 3.073 -0.133; H -2.286 2.101 -0.408; H -2.842 0.812 -1.049; H 0.770 -0.293 3.025; H 2.094 0.078 2.322; H -2.581 -0.651 1.609; H -1.658 -1.851 1.923; H 0.433 0.877 -2.971; H -0.840 1.636 -2.540", "forms_compared_with_outer_waters": {"about": "Each is from its own search, and as DFT left it. Their free energies are by ωB97M-V and the learned potential's vibrations, and are unsure by about 10 kJ/mol. ", "forms": [{"form": "[Ce(NO₂)(H₂O)₇]²⁺", "spin": "doublet", "shape": "capped square antiprismatic", "donors": {"O of NO₂": 2, "H₂O": 7}, "free_energy_kJ_per_mol": 0}, {"form": "[Ce(NO₂)(H₂O)₇]²⁺", "spin": "doublet", "shape": "square antiprismatic", "donors": {"O of NO₂": 1, "H₂O": 7}, "free_energy_kJ_per_mol": 17}]}, "its_clusters_with_outer_waters": [{"hydrogen_bonds_given_to_the_outer_waters": 12, "hydrogen_bonds_taken_from_them": 5, "ωB97M-V_charge_on_them_e": 0.51, "B3LYP-D4_bonds_to_the_centre_Å": {"O of NO₂": [2.717, 2.817], "H₂O": [2.525, 2.531, 2.554, 2.557, 2.621, 2.644, 2.671]}, "ωB97M-V_chemical_potential_less_that_with_no_outer_waters_kJ_per_mol": -7.2}], "the_first_cluster's_B3LYP-D4_atoms_Å": "Ce 0.000 0.000 0.000; O 2.662 0.505 -0.204; N 3.098 -0.472 -0.862; O 2.228 -1.337 -1.088; O 0.613 -2.274 1.150; O -1.238 -1.716 -1.430; O -0.201 2.508 0.214; O -2.361 0.790 -0.967; O 1.093 0.736 2.292; O -1.744 -0.404 1.826; O 0.380 0.725 -2.395; H 0.847 -3.014 0.541; H -0.157 -2.612 1.661; H -1.438 -2.626 -1.105; H -0.815 -1.810 -2.316; H 0.515 2.926 0.752; H -0.286 3.073 -0.590; H -2.406 1.495 -1.669; H -2.560 -0.048 -1.419; H 0.426 0.747 2.996; H 1.741 0.029 2.551; H -2.613 0.051 1.721; H -1.934 -1.355 1.985; H 1.063 1.396 -2.624; H 0.463 -0.030 -3.017; O -1.834 -3.135 2.097; H -2.030 -3.730 2.835; H -1.940 -3.660 1.268; O 2.077 2.864 -2.812; H 2.717 2.992 -2.069; H 2.563 3.049 -3.629; O -2.527 2.755 -2.799; H -2.459 2.425 -3.708; H -1.698 3.271 -2.646; O 3.573 3.017 -0.513; H 4.528 3.183 -0.522; H 3.466 2.046 -0.367; O -0.246 4.047 -2.071; H -0.190 5.011 -1.997; H 0.622 3.741 -2.435; O -1.678 -4.221 -0.396; H -0.733 -4.506 -0.466; H -2.205 -4.889 -0.857; O 1.017 -4.483 -0.481; H 1.437 -4.253 -1.345; H 1.528 -5.223 -0.120; O 0.200 -1.686 -3.769; H -0.156 -1.854 -4.654; H 0.894 -2.369 -3.612; O -3.968 1.084 1.212; H -4.807 0.611 1.102; H -3.535 1.057 0.324; O 2.095 -3.412 -2.771; H 2.874 -3.767 -3.226; H 2.412 -2.660 -2.214; O 1.910 3.372 1.758; H 2.589 3.345 1.049; H 1.841 2.447 2.077; O 2.665 -1.420 2.754; H 2.018 -1.876 2.163; H 3.490 -1.385 2.246"}], "run_times": ["a search by a learned potential (OrbMol-v2, with a cheap continuum), with single points by B3LYP-D4 in C-PCM water in PySCF, 4 runs (3 to 31 atoms): 18 to 802 s each on 8 vCPUs (AMD EPYC).", "relaxation of the likeliest forms by B3LYP-D4 in C-PCM water, in PySCF, 8 runs (25 to 31 atoms): 494 to 2,914 s each on 16 vCPUs (AMD EPYC, Intel Xeon).", "a search by a learned potential (OrbMol-v2, with a cheap continuum), with single points and forces by B3LYP-D4 in C-PCM water in PySCF, 3 runs (28 to 31 atoms): 680 to 2,414 s each on 8 vCPUs (AMD EPYC, Intel Xeon).", "a search by a learned potential (OrbMol-v2, with a cheap continuum and a closed-shell stand-in for the centre), with single points by B3LYP-D4 in C-PCM water in PySCF, 2 runs (28 atoms): 506 to 1,594 s each on 8 vCPUs (AMD EPYC).", "a search by a learned potential (OrbMol-v2, with a cheap continuum and a closed-shell stand-in for the centre), with single points and forces by B3LYP-D4 in C-PCM water in PySCF, 2 runs (28 to 31 atoms): 740 to 3,964 s each on 8 vCPUs (AMD EPYC, Intel Xeon).", "relaxation of the likeliest forms by B3LYP-D4 in C-PCM water, in PySCF (19 atoms): 372 s on 8 vCPUs (AMD EPYC).", "relaxation of the likeliest forms by B3LYP-D4 in C-PCM water, in PySCF, 2 runs (3 atoms): 17 to 52 s each on 4 vCPUs (AMD EPYC, Intel Xeon).", "vibrations by B3LYP-D4 in C-PCM water, in PySCF, 2 runs (3 atoms): 5 to 14 s each on 4 vCPUs (AMD EPYC, Intel Xeon).", "def2-TZVPD single points in PySCF, in four functionals in SMD water, and in ωB97M-V also in C-PCM and a vacuum, 6 runs (3 to 25 atoms): 11 to 1,387 s each on 4 vCPUs (AMD EPYC, Intel Xeon).", "def2-TZVPD single points in PySCF, in four functionals in SMD water, and in ωB97M-V also in C-PCM and a vacuum, 15 runs (25 to 28 atoms): 748 to 1,954 s each on 8 vCPUs (AMD EPYC, Intel Xeon).", "vibrations by B3LYP-D4 in C-PCM water, in PySCF, 6 runs (25 to 28 atoms): 770 to 1,226 s each on 32 vCPUs (AMD EPYC, Intel Xeon).", "vibrations by B3LYP-D4 in C-PCM water, in PySCF, 2 runs (22 to 25 atoms): 736 to 1,107 s each on 16 vCPUs (AMD EPYC).", "a search of outer waters by a learned potential (OrbMol-v2, with a cheap continuum), 9 runs (39 to 64 atoms): 355 to 2,065 s each on 32 vCPUs (AMD EPYC, Intel Xeon).", "relaxation with outer waters by B3LYP-D4 in C-PCM water, in PySCF, 12 runs (61 to 64 atoms): 1,302 to 3,940 s each on 32 vCPUs (AMD EPYC, Intel Xeon).", "a search of outer waters by a learned potential (OrbMol-v2, with a cheap continuum), with a closed-shell stand-in for the centre, 6 runs (61 to 64 atoms): 1,698 to 2,475 s each on 32 vCPUs (AMD EPYC, Intel Xeon).", "def2-TZVPD single points in PySCF, in three functionals in SMD water, 6 runs (61 to 64 atoms): 1,321 to 1,954 s each on 32 vCPUs (AMD EPYC, Intel Xeon).", "vibrations with outer waters by B3LYP-D4 in C-PCM water, in PySCF, 19 runs (39 to 61 atoms): 815 to 4,490 s each on 32 vCPUs (AMD EPYC, Intel Xeon).", "relaxation with outer waters by B3LYP-D4 in C-PCM water, in PySCF, 3 runs (39 atoms): 247 to 920 s each on 16 vCPUs (AMD EPYC).", "def2-TZVPD single points in PySCF, in three functionals in SMD water, 3 runs (39 atoms): 822 to 1,044 s each on 8 vCPUs (AMD EPYC, Intel Xeon)."]}